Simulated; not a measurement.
{"formula": "Sr3AsN", "space_group": "Imma", "property": "spin–orbit splittings at the band edges", "method": {"name": "r²SCAN with spin–orbit coupling", "program": "dft", "known_error": "In our tests on 11 semiconductors with no atom heavier than tellurium, r²SCAN's split-off energies were typically 5% under the measured ones (in Carrier and Wei, arXiv:cond-mat/0403409), while its gaps are usually too narrow, and its spin splittings have had only one test against measurement (Sakano et al., arXiv:1205.3005)."}, "notes": ["The bands, and so the gap, were made self-consistent with spin–orbit coupling, with no atom moved.", "The crystal has an inversion, which with time reversal keeps every level twofold, so no band's spins are split."], "caution": "The crystal's structure or ground state is in some doubt; see the notes after the results.", "values": {"r²SCAN_gap_without_the_coupling_eV": 0.99, "r²SCAN_gap_with_the_coupling_eV": 0.99, "valence_top_at": "Γ", "conduction_bottom_at": "Γ", "valence_spin_splitting_meV": 0, "valence_spin_splitting_coefficient_α_eV_Å": 0, "conduction_spin_splitting_meV": 0, "conduction_spin_splitting_coefficient_α_eV_Å": 0}, "structure": {"cell": {"a": 7.136, "b": 10.107, "c": 7.205}, "sites": [["Sr", "4e", 0, 0.25, 0.0685], ["Sr", "8g", 0.25, 0.5366, 0.25], ["As", "4e", 0, 0.25, 0.5055], ["N", "4a", 0, 0, 0]], "relaxed_in": "r²SCAN+rVV10", "starting_structure": "a calculated one from the Alexandria database"}, "ground_state": {"method": "r²SCAN+rVV10", "program": "dft", "energy_above_hull_meV_per_atom": 9, "magnetic_order": "none"}, "notes_on_the_results": {"notes": ["Without the coupling, the valence edge at Γ has three levels within 87 meV. With it, the second pair of levels there lies 44 meV lower than the first, and the third 86 meV lower. The closest fit to one threefold level has a split-off energy of under 1 meV. That doesn't count as a value, since unrelated levels can fit so small an energy by chance.", "Without the coupling, the conduction edge at Γ has three levels within 263 meV. With it, the second pair of levels there lies 24 meV higher than the first, and the third 264 meV higher. The closest fit to one threefold level has a split-off energy of 5.4 meV. That doesn't count as a value, since unrelated levels can fit so small an energy by chance.", "The remaining notes are on the crystal's structure and ground state.", "The crystal lies 9 meV per atom above another structure of this formula, one built by analogy with a form of Ca₃AsN, in space group Pnma.", "At its size, the gap in r²SCAN+rVV10 is typically 20 to 40% too narrow, by our tests, and can be under half the real one."]}, "run_times": {"this_property": ["r²SCAN single point, 2 runs (10 atoms): 8 s (48 k-points) and 12 s (144 k-points) on 4 vCPUs (AMD EPYC).", "r²SCAN single point with band energies (10 atoms, 108 k-points, bands at 95 k-points): 10 s on 16 vCPUs (AMD EPYC).", "r²SCAN single point with band energies (10 atoms, 108 k-points, bands at 4 k-points): 12 s on 4 vCPUs (AMD EPYC).", "r²SCAN+SOC single point with band energies (10 atoms, 4×4×4 k-mesh, with a search for the band edges over many further k-points): 10 s on 16 vCPUs (AMD EPYC).", "Together these used 7.5 vCPU-minutes."]}}